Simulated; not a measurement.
{"formula": "CuInTe2", "space_group": "P-4m2", "property": "orbital make-up of the electronic states", "method": {"name": "r²SCAN+rVV10, with Löwdin's projections of the states", "program": "our DFT code", "known_error": "In our tests on 61 crystals, our DFT code and VASP agreed within 0.05 eV on a centre and 1 point on a share nine times in ten, but another choice of orbitals often changes a share by 10 to 60% of itself, and typically moves a centre by 0.1 eV, or by 0.3 for an early metal's d and 0.7 for a metal's p."}, "notes": ["Our DFT code projects the states on free atoms' orbitals, made orthogonal by Löwdin's method, and our own script averages over energy, so counts and shares are approximate.", "A shell's centre is the mean energy of the middle 80% of its filled states, over all its element's atoms, and its marks are the means around their 10% and 90% points. Its count includes its share of the bonds, so a formally empty shell has one too.", "Energies are from the valence-band top, and states are counted down to −12 eV, or −17 for In 5s, In 5p, Te 5s and Te 5p. A shell may have gaps between its marks, so its centre is a mean and needn't be a level. Weight in a distant band can pull a mark far out, and the centre too.", "The shares of the highest filled and the lowest empty state are means over any states that are degenerate with them. Those within 0.3 eV can differ, since a flatter band nearby can outweigh that state.", "The rest of the states lies in shells that aren't named, such as most elements' outer s, or in no orbital, as between the atoms. Most metals' empty p shells aren't projected on, so their neighbours' counts and shares take in part of that weight.", "These states are calculated without spin–orbit coupling, which would split In 5p and Te 5p, and could mix or swap the make-up of the band edges.", "The remaining notes are on the crystal's structure and ground state.", "The ground state's two gaps alone don't show whether spin–orbit coupling has inverted the bands.", "r²SCAN+rVV10 puts Cu's and Ag's filled d levels too high, so such a compound's gap is typically 0.6 to 1.1 eV too narrow, and can close.", "With spin–orbit coupling a gap in r²SCAN+rVV10 is usually too narrow, unless the bands are inverted, so it needn't be nearer the real one than the gap without."], "structure": {"cell": {"a": 4.39, "c": 6.194}, "sites": [["Cu", "1a", 0, 0, 0], ["In", "1c", 0.5, 0.5, 0.5], ["Te", "2g", 0, 0.5, 0.217]], "relaxed_in": "r²SCAN+rVV10", "starting_structure": "a calculated one from the Materials Project"}, "values": {"filled_shells": {"Cu 3d": {"electrons_per_atom": 9.8, "centre_eV": -2.26, "lower_mark_eV": -3.5, "upper_mark_eV": -1.1}, "In 5s": {"electrons_per_atom": 1.2, "centre_eV": -6.45, "lower_mark_eV": -11.6, "upper_mark_eV": -3.1}, "In 5p": {"electrons_per_atom": 1.7, "centre_eV": null, "lower_mark_eV": null, "upper_mark_eV": -1.5}, "Te 5s": {"electrons_per_atom": 1.7, "centre_eV": -11.71, "lower_mark_eV": -12.4, "upper_mark_eV": -8.3}, "Te 5p": {"electrons_per_atom": 4.5, "centre_eV": -3.26, "lower_mark_eV": -5.7, "upper_mark_eV": -1.0}}, "shares_within_0.3_eV_of_the_valence_band_top_percent": {"Te 5p": 61, "Cu 3d": 32, "In 5p": 2, "Te 5s": 1, "the rest": 3}, "shares_within_0.3_eV_of_the_conduction_band_bottom_percent": {"In 5s": 40, "Te 5p": 31, "Te 5s": 12, "In 5p": 8, "Cu 3d": 4, "the rest": 5}, "shares_of_the_highest_filled_state_percent": {"Te 5p": 67, "Cu 3d": 30, "In 5p": 1, "the rest": 2}, "shares_of_the_lowest_empty_state_percent": {"In 5s": 39, "Te 5p": 23, "Te 5s": 21, "Cu 3d": 3, "the rest": 13}}, "ground_state": {"method": "r²SCAN+rVV10", "program": "our DFT code", "energy_above_hull_meV_per_atom": 0, "magnetic_order": "none"}, "notes_on_the_results": {"notes": ["Part of In 5p lies far down, among the s bands, which pull its lower mark down to −11.8 eV, and can pull its centre too, which comes out at −4.96 eV, so neither is given as a value."]}, "run_times": {"this_property": ["Our DFT code, r²SCAN+rVV10 single point with density of states (4 atoms, 245 k-points, 1,521-point k-mesh for the density of states): 28 s on 4 vCPUs (AMD EPYC)."]}}